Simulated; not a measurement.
{"formula": "RbLiWO4", "space_group": "Cc", "property": "effective masses", "method": {"name": "r²SCAN without spin–orbit coupling or phonons, as the bare bands' conductivity masses, averaged over each edge's carriers at 300 K", "program": "The DFT code and BoltzTraP2 26.3.1", "known_error": "We have no test on bands as narrow as its holes', whose masses depend strongly on the functional, and whose real carriers often hop as small polarons, while in our tests the electrons' masses of 12 semiconductors were 8% off HSE06's."}, "notes": ["A carrier's mass is the harmonic mean over directions.", "The distance to the next band is the least at one k-point, among the states within 0.1 eV of the edge.", "Coordinates of k are in the reciprocal axes of the conventional cell.", "The remaining notes are on the crystal's structure and ground state.", "In a wide-gap oxide of Ti, V, Nb, Ta, Mo or W, the gap in r²SCAN is typically 0 to 15% below the measured edge of absorption, by our tests."], "values": {"electron_mass_mₑ": 0.71, "electron_masses_by_direction_mₑ": {"at 14° from c": 0.63, "at 14° from the normal to the bc plane": 0.73, "along b": 0.8}, "electron_density_of_states_mass_mₑ": 0.69, "effective_density_of_conduction_states_at_300_K_per_cm3": 1.4e+19, "conduction_bottom_at": "Γ", "distance_to_the_next_conduction_band_eV": 0.28, "hole_mass_mₑ": 8.5, "hole_masses_by_direction_mₑ": {"along c": 4.4, "along b": 12, "normal to the bc plane": 23}, "hole_density_of_states_mass_mₑ": 11, "effective_density_of_valence_states_at_300_K_per_cm3": 8.6e+20, "valence_top_at": "zone-boundary point k = (1, 0, 0)", "distance_to_the_next_valence_band_eV": 0.0}, "structure": {"cell": {"a": 9.735, "b": 5.688, "c": 10.055, "beta": 110.97}, "sites": [["Rb", "4a", 0, 0.22, 0], ["Li", "4a", 0.1197, 0.2402, 0.371], ["W", "4a", 0.2446, 0.2498, 0.7469], ["O", "4a", 0.115, 0.0585, 0.7786], ["O", "4a", 0.2023, 0.454, 0.2745], ["O", "4a", 0.2363, 0.2122, 0.5686], ["O", "4a", 0.4253, 0.1842, 0.8664]], "relaxed_in": "r²SCAN", "starting_structure": "a calculated one from the Open Quantum Materials Database"}, "ground_state": {"method": "r²SCAN", "program": "dft", "energy_above_hull_meV_per_atom": 0, "magnetic_order": "none"}, "run_times": {"this_property": ["r²SCAN single point with band energies, 5 runs (14 atoms, 32 k-points): from 8 s (bands at 59 k-points) to 24 s (bands at 320 k-points) on 16 vCPUs (Intel Xeon), summing to 77 s.", "BoltzTraP2, band interpolation and Boltzmann transport (14 atoms, 10 bands, 482 irreducible k-points): 8 s on 4 vCPUs (AMD EPYC).", "Together these used 21 vCPU-minutes."]}}